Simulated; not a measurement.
{"formula": "Cu2ZnSnS4", "space_group": "I-4", "property": "vacancy", "of": {"defect": "S vacancy", "charge": 0}, "method": {"name": "r²SCAN supercell, relaxed in a fixed cell", "program": "dft", "known_error": "In 25 pure metals the vacancy's energy was 0.3 eV from the measured one on average and up to 1.1 eV off, and five vacancies other than O's in compounds with a gap were 0.2 to 1.1 eV too low; no alloy or metallic compound was checked, and of magnetic compounds only two oxides, whose O vacancies were 0.3 and 0.9 eV too high."}, "notes": ["It is in a supercell of 64 atoms that repeats every 10.8 Å.", "In the compound the chemical potential of S is at most its element's, and wherever it is lower, the vacancy costs less by as much.", "Only the neutral defect was calculated, though in a crystal with a gap a charged one may cost less.", "The values leave out spin–orbit coupling.", "The remaining notes are on the crystal's structure and ground state.", "r²SCAN puts Cu's and Ag's filled d levels too high, so such a compound's gap is typically 0.6 to 1.1 eV too narrow, and can close."], "structure": {"cell": {"a": 5.414, "c": 10.823}, "sites": [["Cu", "2a", 0, 0, 0], ["Cu", "2c", 0, 0.5, 0.25], ["Zn", "2b", 0, 0, 0.5], ["Sn", "2d", 0, 0.5, 0.75], ["S", "8g", 0.2422, 0.2642, 0.3791]], "relaxed_in": "r²SCAN", "starting_structure": "a measured one from the Crystallography Open Database"}, "values": {"formation_energy_with_its_atom_put_in_its_element_eV": 2.01, "the_same_with_no_atom_moved_eV": 3.09, "element_as": "orthorhombic S₈ (space group Fddd)", "change_of_net_moment_muB": 0.0}, "ground_state": {"method": "r²SCAN", "program": "dft", "energy_above_hull_meV_per_atom": 2, "magnetic_order": "none"}, "notes_on_the_results": {"notes": ["Relaxing moves the nearest atoms: 2 Cu by 0.52 Å outwards on average; 1 Zn by 0.41 Å outwards; 1 Sn by 0.55 Å inwards. The distances that shorten by 0.4 Å or more, to under 3.6 Å, are 2 Cu–Cu from 3.83 to 3.41 Å and 1 Cu–Zn from 3.83 to 3.43 Å.", "The crystal's gap in r²SCAN is 0.48 eV, and the vacancy leaves no level deep in it, and no free electrons or holes. Its filled levels lie in the valence band or near it, so any electrons that it frees lie that low, which doesn't rule out a deep donor.", "A learned potential (PET-OMat) gave DFT its first guess, and found no other low minimum by pushing the atoms around this vacancy. From the undistorted crystal, DFT reached the same energy."]}, "run_times": {"this_property": ["The learned potential PET-OMat, relaxations of a supercell with a vacancy (63 atoms, 1 defect position): 40 s on 16 vCPUs (AMD EPYC).", "r²SCAN relaxation in a fixed cell, 3 runs (16 k-points): from 75 s (64 atoms, 5 steps) to 89 s (63 atoms, 7 steps) on 16 vCPUs (AMD EPYC), summing to 4.2 min.", "r²SCAN single point, 6 runs (63 atoms): from 45 s (16 k-points) to 96 s (16 k-points, spin-polarised) on 16 vCPUs (AMD EPYC), summing to 8.1 min.", "r²SCAN single point (8 atoms, 128 k-points): 10 s on 4 vCPUs (Intel Xeon 6975P-C).", "Together these used 3.5 vCPU-hours.", "Its runs, timed or not, include those on the perfect crystal, but not any shared ones behind its element's energy."]}}